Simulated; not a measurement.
{"formula": "Ag2HgSnSe4", "space_group": "Pmn2_1", "property": "surface energy and work function", "of": {"face": "(1 0 0)", "termination": "AgSe, with HgSnSe2 at 2.05 Å beneath it as cut"}, "method": {"name": "r²SCAN+rVV10 on a slab", "program": "dft", "known_error": "In our r²SCAN tests, work functions were 0.2 eV too low on average and up to 0.7 (37 faces of 16 crystals), and five elements' mean surface energies within 21% of measurement; compounds' are untested."}, "notes": ["The surface stress is rough: in our test on one face of a metal, it went from 0.8 to 1.9 N/m with the mesh and the thickness.", "The cut parts a slightly buckled plane of atoms, and a face that ends in the whole plane can have very different values.", "The cut breaks 7.6 Ag–Se (2.60 to 2.63 Å) and 3.8 Hg–Se (2.69 Å) bonds per nm², for the two new faces together.", "The slab is bare and stoichiometric. A learned potential (PET-OMat) chose its cut and starting positions, from which r²SCAN+rVV10 relaxed it, with its middle held. A reconstruction may have been missed, and no other thickness was tried.", "The values leave out spin–orbit coupling.", "The remaining notes are on the crystal's structure and ground state.", "r²SCAN+rVV10 puts Cu's and Ag's filled d levels too high, so such a compound's gap is typically 0.6 to 1.1 eV too narrow, and can close."], "caution": "Some of these results are doubtful; see the notes after them.", "values": {"surface_energy_J_per_m2": 0.44, "work_function_eV": null, "tensile_surface_stress_averaged_over_directions_N_per_m": 0.2, "outer_atoms_move_out_from_slab_middle_A": {"Se": 0.07, "Ag": -0.93}}, "structure": {"cell": {"a": 8.386, "b": 7.45, "c": 7.073}, "sites": [["Ag", "4b", 0.2438, 0.1794, 0], ["Hg", "2a", 0, 0.3518, 0.4695], ["Sn", "2a", 0, 0.6678, 0.9791], ["Se", "2a", 0, 0.3489, 0.8529], ["Se", "2a", 0, 0.6828, 0.3408], ["Se", "4b", 0.2554, 0.1562, 0.3665]], "relaxed_in": "r²SCAN+rVV10", "starting_structure": "a measured one from the Crystallography Open Database", "slab": {"atoms": 32, "thickness_A": 16.8, "surface_cell": {"a": 7.07, "b": 7.45, "gamma": 90.0}}}, "ground_state": {"method": "r²SCAN+rVV10", "program": "dft", "energy_above_hull_meV_per_atom": 14, "magnetic_order": "none"}, "notes_on_the_results": {"notes": ["The crystal has next to no gap, but the slab has one of 0.69 eV, and its Fermi level is taken at the middle of that. So its levels are unreliable, and aren't given as values.", "Relaxing moves Ag atoms by up to 1.6 Å, so the values are of a face that has rearranged, and may no longer end as it was cut.", "Another cut of this face gives 0.45 J/m²."]}, "run_times": {"this_property": ["The learned potential PET-OMat, first guess at the structure, which DFT may not use (16 atoms): 11 s on 4 vCPUs (AMD EPYC).", "The learned potential PET-OMat, screening and relaxations of candidate slabs, 3 runs (at most 112 atoms): from 45 s (1 face) to 5.8 min (14 faces) on 16 vCPUs (AMD EPYC), summing to 7.6 min.", "r²SCAN+rVV10 relaxation in a fixed cell, 4 runs (32 atoms, cell with vacuum): from 81 s (30 k-points, 5 steps) to 2.5 min (30 k-points, 9 steps) on 16 vCPUs, summing to 7.7 min.", "r²SCAN+rVV10 single point, 7 runs: from 58 s (16 atoms, 504 k-points) to 1.7 min (32 atoms, 64 k-points, cell with vacuum) on 16 vCPUs (AMD EPYC), summing to 9.1 min.", "r²SCAN+rVV10 single point with band energies, 4 runs (32 atoms, cell with vacuum): from 77 s (56 k-points, bands at 16 k-points) to 3.7 min (64 k-points, bands at 16 k-points) on 16 vCPUs, summing to 9.5 min.", "Together these used 9.0 vCPU-hours.", "These runs were for 4 cuts of its faces together."]}}